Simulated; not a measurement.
{"formula": "CoP2", "space_group": "P2_1/c", "property": "point defect", "of": {"defect": "Ge on P's site", "site": ["P", "4e", 0.3424, 0.6262, 0.1327]}, "method": {"name": "HSE06 supercell at one k-point, with the atoms held where r²SCAN left them after a search in PBEsol, and corrected for its size", "program": "VASP 6.6.1, with our DFT code for the band gap and the permittivities, our DFT code for the step to the valence-band top, and pydefect 0.10.1 for the correction", "known_error": "Only two deep acceptors' levels were checked, which were 0.06 and 0.13 eV deeper than measured. Any check of this hybrid's levels against measurement, here or in the notes, used r²SCAN's step from the supercell's highest filled level to the valence-band top. None was repeated with the hybrid's own step, which is used here. That step is calculated in our DFT code, and is taken to be the same in VASP."}, "notes": ["Charges from +1 to −1 were calculated, in a supercell of 72 atoms whose images lie 10.2 Å apart. There, at one mean-value k-point, away from Γ, VASP relaxed nine defect structures with PBEsol, and then, with r²SCAN, the best at each charge that the defect held. A relaxation stops, often at its first step in the second functional, once it is predicted to gain under 4 meV more in the first or 8 meV in the second, and that gain is counted. One that runs out of steps may have up to 50 meV left. The size correction (after Kumagai and Oba) uses a static permittivity of 27 to 34 by axis. Of two sites it is on the one that is lowest at a charge of −1, by 0.17 eV in PBEsol. Its other charges were started only there, and on another site its levels may differ.", "Only the nearest neighbours are listed, so longer bonds may be left out.", "HSE06 may make the gap of a non-magnetic compound of Co far too wide, as it does pyrite's by over 1 eV, so levels may lie nearer one edge or both than is given."], "caution": "Some of these results are doubtful; see the notes after them.", "structure": {"cell": {"a": 5.519, "b": 5.523, "c": 5.586, "beta": 114.34}, "sites": [["Co", "4e", 0.2279, 0.0019, 0.2123], ["P", "4e", 0.1607, 0.1279, 0.8187], ["P", "4e", 0.3424, 0.6262, 0.1327]], "relaxed_in": "r²SCAN", "starting_structure": "a measured one from the Crystallography Open Database"}, "values": {"host_band_gap_eV": 0.77, "stable_charges": [0, -1], "transition_levels": [{"charges": "0/-1", "above_valence_band_eV": null, "below_conduction_band_eV": null}]}, "ground_state": {"method": "r²SCAN", "program": "our DFT code", "energy_above_hull_meV_per_atom": 0, "magnetic_order": "none"}, "notes_on_the_results": {"notes": ["VASP then ran HSE06 on two of the defect's structures and on the perfect cell, with the atoms held. Those are the states that were stable in r²SCAN or might become so, and the hybrid hasn't tested any other charge. The valence-band top is the perfect cell's highest level, moved by HSE06's own step from its k-point to the true top, and the gap of 0.8 eV is HSE06's by our DFT code. The step from the perfect cell's highest filled level to the valence-band top is 0.25 eV, by two HSE06 runs in our DFT code on r²SCAN's structures: the perfect supercell at its one k-point, and the crystal's own cell on a k-mesh. Having only one k-point shifts that level, usually downwards through the exact exchange, and counting the step from it cancels that error.", "A carrier is widely spread in the hybrid. In so small a cell its exchange with itself and the size correction then make its level too deep, so that isn't settled. In our tests such acceptors came out 0.15 to 0.35 eV deeper than measured.", "As the Fermi level rises through the gap, the defect's charge goes from 0 to −1. (0/−1) isn't settled, and came out 0.09 eV above the valence-band top and 0.68 eV below the conduction-band bottom. No positive state was found to be stable in the gap.", "Counting from the valence-band top, the study from r²SCAN's energies, in the same gap, has (0/−1) shallow, under 0.01 eV from the valence-band top by a hydrogen-like model.", "At a charge of −1, it has 1 P at 2.31 Å and 3 Co at 2.32 to 2.38 Å, where P had 1 P at 2.22 Å and 3 Co at 2.27 Å. At a charge of 0, with one unpaired electron and 35% of the atoms' spin on two Co, it has 3 Co at 2.31 to 2.40 Å and 1 P at 2.32 Å, where P had 1 P at 2.22 Å and 3 Co at 2.27 Å.", "At a charge of 0 a carrier has a wide orbital, which in so small a cell gains up to 0.14 eV too much by exchange with itself, so it may be bound that much less.", "The remaining notes are on the crystal's structure and ground state.", "Learned potentials relaxed some other structures of this formula and put them higher, and DFT didn't calculate them, so one may still be lower.", "At its size, the gap in r²SCAN is typically 20 to 40% too narrow, by our tests, and can be under half the real one."]}, "run_times": {"this_property": ["Our DFT code, r²SCAN single point (12 atoms, 60 k-points): 7 s on 4 vCPUs (AMD EPYC).", "Our DFT code, HSE06 single point with band energies (12 atoms, 90 k-points, bands at 9 k-points): 2.9 min on 16 vCPUs (AMD EPYC).", "Our DFT code, r²SCAN single point with band energies (12 atoms, 144 k-points, bands at 4 k-points): 14 s on 4 vCPUs (AMD EPYC).", "Our DFT code, r²SCAN DFPT Γ-point phonons, permittivity and Born charges with their ground state (12 atoms, 252 k-points, further k-points of its own for the field's response): 74 s on 16 vCPUs (AMD EPYC).", "pydefect, finite-size charge corrections, 9 runs: 2 s each on 4 vCPUs (AMD EPYC), summing to 18 s.", "Our DFT code, HSE06 single point of the perfect supercell for the step to the valence-band top (72 atoms, 1 k-point): 32 s on 16 vCPUs (Intel Xeon).", "Our DFT code, HSE06 single point with band edges for the step to the valence-band top (12 atoms, 125 k-points): 39 s on 16 vCPUs (Intel Xeon).", "Its runs, timed or not, include those on the perfect crystal, and the semilocal search for the defect's structures."]}}